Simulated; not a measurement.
{"formula": "CuFe2S3", "space_group": "Pnma", "property": "the elastic constants, and the bulk, shear and Young's moduli, in a hybrid", "method": {"name": "small strains in a hybrid, starting from the crystal as relaxed in r²SCANh", "program": "dft", "run_in": "r²SCANh", "as_run": ["The DFT code strained the relaxed crystal in r²SCANh. Its stresses aren't corrected for its coarse k-mesh, since we make no such correction for a magnetic insulator."], "in_general": "The crystal is strained slightly along each independent direction, in the hybrid that relaxed it and its own magnetic order. Each cell's atoms are relaxed on a coarse k-mesh, and r²SCAN's change of stress on a fine one corrects for that, except in a magnetic or correlated insulator, or where a strain nearly closes r²SCAN's gap. The moduli are Hill's means at 0 K. The DFT code relaxes the crystal and each strained cell's atoms, and gives the stresses. Our own scripts combine them and fit the constants."}, "notes": ["The DFT code strained the relaxed crystal in r²SCANh. Its stresses aren't corrected for its coarse k-mesh, since we make no such correction for a magnetic insulator."], "values": {"bulk_modulus_in_GPa": 69, "shear_modulus_in_GPa": 25, "Young's_modulus_in_GPa": 67}, "structure": {"cell": {"a": 6.251, "b": 11.121, "c": 6.481}, "sites": [["Cu", "4c", 0.1218, 0.25, 0.0831], ["Fe", "8d", 0.1344, 0.0861, 0.5828], ["S", "4c", 0.2571, 0.25, 0.4111], ["S", "8d", 0.2347, 0.5858, 0.4118]], "relaxed_in": "r²SCANh", "starting_structure": "a measured one from the Crystallography Open Database"}, "notes_on_the_results": {"notes": ["Elastic constants in GPa (atoms relaxed under strains of about 1%, x along a and y in the plane of a and b): C₁₁ = 107, C₁₂ = 43.7, C₁₃ = 48.0, C₂₂ = 109, C₂₃ = 56.9, C₃₃ = 110, C₄₄ = 24.8, C₅₅ = 23.9, C₆₆ = 18.7.", "A polycrystal, by Hill's mean: bulk modulus 69.1 GPa, shear modulus 24.9 GPa, Young's modulus 66.6 GPa, Poisson's ratio 0.34."]}, "run_times": {"this_calculation": ["r²SCANh relaxation in a fixed cell for the elastic constants, 7 runs (24 atoms, 18 k-points, spin-polarised): from 99 s (5 steps) to 3.0 min (4 steps) on 16 vCPUs, summing to 17 min."]}}